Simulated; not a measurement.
{"formula": "Ba5Cd2Sb5F", "space_group": "Cmcm", "property": "band gap", "method": {"name": "HSE06, without phonons or spin–orbit coupling, but for the values that name the coupling", "program": "dft", "known_error": "In our tests on 27 semiconductors to which it gave under 1 eV, HSE06 missed the measured gap by 0.2 eV on average."}, "notes": ["The change that spin–orbit coupling makes to the gap is from HSE06 made self-consistent with it.", "The gap with the coupling is the one to compare with measurement.", "In our tests on 16 gaps under 4 eV, HSE06 with the coupling was 0.2 eV narrower than measured on average, and it can be 1 eV narrower in an ionic crystal.", "Coordinates of k are in the reciprocal axes of the conventional cell."], "caution": "Some of these results are doubtful; see the notes after them.", "values": {"band_gap_eV": 0.21, "gap_type": "direct", "valence_top_at": "zone-boundary point k = (0, 1, 0)", "conduction_bottom_at": "zone-boundary point k = (0, 1, 0)", "least_direct_gap_eV": 0.21, "band_gap_with_spin_orbit_eV": 0.12, "least_direct_gap_with_spin_orbit_eV": 0.12}, "structure": {"cell": {"a": 4.941, "b": 23.175, "c": 15.384}, "sites": [["Ba", "4a", 0, 0, 0], ["Ba", "4c", 0, 0.0958, 0.25], ["Ba", "4c", 0, 0.8989, 0.25], ["Ba", "8f", 0, 0.2755, 0.6184], ["Cd", "8f", 0, 0.3666, 0.0897], ["Sb", "4c", 0, 0.2917, 0.25], ["Sb", "8f", 0, 0.149, 0.0088], ["Sb", "8f", 0, 0.4906, 0.1584], ["F", "4c", 0, 0.6499, 0.25]], "relaxed_in": "r²SCAN+rVV10", "starting_structure": "a measured one from the Crystallography Open Database"}, "ground_state": {"method": "r²SCAN+rVV10", "program": "dft", "energy_above_hull_meV_per_atom": 0, "band_gap_eV": 0.0, "band_gap_with_spin_orbit_eV": 0.0, "magnetic_order": "none"}, "notes_on_the_results": {"notes": ["In so narrow a gap the coupling may have inverted the bands, which this calculation doesn't check.", "The remaining notes are on the crystal's structure and ground state.", "The ground state's bands, in r²SCAN+rVV10, touch or overlap only slightly, and that functional can close a real gap."]}, "run_times": {"this_property": ["HSE06 single point with band energies, 8 runs (26 atoms): from 37 s (10 k-points, bands at 4 k-points) to 2.0 min (20 k-points, bands at 6 k-points) on 32 vCPUs, summing to 8.3 min.", "HSE06+SOC single point with band energies, 4 runs (26 atoms, 20 k-points): from 18 min (bands at 5 k-points) to 44 min (bands at 10 k-points) on 8 vCPUs, summing to 2.0 h.", "Together these used 20 vCPU-hours."]}}